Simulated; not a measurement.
{"material": "amorphous SiO₂/largely crystalline HfO₂ with an oxide layer of 50% Na and 50% Zr", "family": "dipole layers between amorphous silica and largely crystalline hafnia", "design": {"dopant": "Zr", "codopant": "Na", "share": 50}, "added_cations_1e14_per_cm2": {"Na": 3.63, "Zr": 3.63}, "method": "Learned potentials made this structure. NEP89 quenched the two films, and PET-MAD relaxed them, and then, with every mass set to 25 u, melted the middle of the stack at 5000 K, held it at 3200 K for 4.5 ps, cooled it to 1400 K in 9 ps and then to 100 K, and relaxed it. r²SCAN at 500 eV (PAW, Γ point, dipole correction) then relaxed it for up to 12 steps, towards 0.12 eV/Å. Atoms tagged 0 stayed where the potentials put them, and those tagged 2 moved as one body. The undoped stacks' and crystalline oxides' values were calculated beforehand in the DFT code, with the same PAW files. A threshold shift is the vacuum step of a blank, which is the same stack with a layer of HfO₂, less this stack's.", "check_against_measurements": "This method missed its check: for six elements, differences between mean shifts were 0.32 V off, where 0.25 was allowed and predicting no change gives 0.44. That supports a large change's direction, and not its size. The other quantities are unchecked. No measured shift was compared for Na. No measured shift was compared for Zr.", "limits": "There is no silicon channel, gate metal or fixed charge, and the layer was put at the interface by hand. The potentials have no explicit long-range electrostatics. PET-MAD's energies favour large dipoles more than r²SCAN's do, so it probably exaggerates differences between layers. The slab's free faces can set its gap. The melt's height is fixed by an assumed volume for each oxide, which the added thickness mostly repeats.", "note": "This is one small glass. Its step scatters from glass to glass by 0.6 to 1.2 V, depending on the layer, so only the mean of many is a prediction. A state's shares are as the DFT code divides it among the atoms, and another division would give other shares.", "zero_of_the_shifts": "The blank only adds HfO₂ to HfO₂, which should shift nothing, yet its vacuum step lies 0.26 ± 0.05 V from that of the stack with no layer, for an unknown cause. So the zero of these shifts is unsure by about that much, and those from the blank were mostly more negative than the measured ones.", "threshold_shift_of_all_cells_V": {"mean": -0.966, "standard_error": 0.083, "cells": 127, "mean_from_the_stack_with_no_layer": -0.701}, "r2SCAN": {"vacuum_step_hafnia_less_silica_eV": -0.677, "slab_gap_eV": 4.425, "highest_filled_state_shares": {"O": 0.96, "Si": 0.0, "Hf": 0.04, "Na": 0.0, "Zr": 0.0}, "lowest_empty_state_shares": {"O": 0.49, "Si": 0.05, "Hf": 0.18, "Na": 0.06, "Zr": 0.23}, "threshold_shift_V": -0.745, "largest_force_left_eV_per_angstrom": 0.108, "dopants": {"Na": {"effective_coordination_number": 4.45, "oxygen_bond_angstrom": 2.437, "share_of_its_oxygens_on_Si": 0.42, "share_of_its_oxygens_on_Hf": 0.53}, "Zr": {"effective_coordination_number": 5.35, "oxygen_bond_angstrom": 2.086, "share_of_its_oxygens_on_Si": 0.18, "share_of_its_oxygens_on_Hf": 0.82}}, "Si_O_Si_bridges": 45, "oxygens_on_one_Si": 6, "O_O_bonds": 0}, "structure_from_the_learned_potentials": {"cell_angstrom": [10.5, 10.5, 28.0], "elements": "O O Si O O O O O O Si Si O Si Si Si O O O Si O O O Si O O O Si Si O O Si O O O Si O Si O O Si O O O O O Si O Si O Si Si O O Si Si Si O O O O O Si O O O O Si Si O O O O Hf Hf O Hf O O Hf O Hf O O Hf Hf O Hf O Hf O O O O O O Hf O O O O O Hf O Hf O O Hf Hf O O Hf O O O O O O O O O Hf O O O O Hf O O Hf Hf Hf O O Hf O Hf Hf O O O O O Hf O O O Na O Zr O Na O O O O O Zr O Na Na Zr Zr", "tags": "100001000111110101000100000111101001000111011101100111001001000100101010111212121111222121222211111122111121212122212122121122121111222222221122111111111111111111", "positions_angstrom": [[5.437, 4.343, 10.104], [2.27, 1.735, 8.29], [4.449, 5.534, 6.092], [8.019, 7.15, 5.1], [8.524, 3.012, 6.324], [8.018, 4.867, 10.479], [5.318, 6.712, 5.352], [0.569, 9.319, 8.54], [6.514, 10.289, 7.59], [2.769, 0.714, 9.518], [0.527, 7.577, 12.022], [5.578, 8.647, 9.34], [0.068, 3.216, 12.571], [0.379, 0.224, 11.661], [6.81, 8.898, 8.408], [8.056, 0.69, 13.095], [5.598, 1.404, 5.727], [8.319, 8.981, 9.051], [6.651, 0.181, 5.992], [6.735, 7.722, 7.298], [9.37, 0.597, 7.743], [4.888, 0.488, 12.972], [8.494, 4.187, 7.437], [1.124, 5.967, 8.215], [9.398, 8.479, 6.791], [2.342, 7.92, 7.069], [1.857, 1.486, 6.702], [8.976, 3.557, 10.095], [4.109, 0.922, 10.427], [9.611, 6.94, 12.464], [8.003, 0.848, 11.47], [7.057, 4.287, 8.137], [3.865, 5.137, 12.661], [2.818, 5.676, 5.998], [5.484, 4.293, 8.482], [1.47, 3.973, 12.94], [4.62, 2.615, 6.225], [8.17, 0.663, 5.555], [8.886, 5.684, 7.021], [4.734, 7.752, 10.371], [0.623, 9.216, 12.339], [5.94, 6.726, 10.859], [1.88, 10.378, 6.47], [3.372, 7.101, 9.757], [10.305, 3.547, 10.989], [1.862, 6.375, 9.686], [4.791, 5.529, 7.688], [2.322, 5.192, 12.279], [4.462, 8.917, 11.483], [1.972, 9.331, 7.704], [1.638, 6.504, 6.749], [8.08, 2.263, 10.637], [9.374, 0.04, 10.998], [6.489, 5.168, 11.071], [9.27, 1.555, 6.42], [6.573, 7.714, 5.678], [0.798, 7.371, 10.422], [0.367, 1.914, 6.143], [4.869, 4.063, 5.492], [6.617, 0.069, 11.02], [4.868, 2.918, 7.826], [9.285, 6.987, 6.138], [3.149, 9.836, 8.696], [6.622, 5.026, 12.681], [9.59, 3.572, 8.465], [6.321, 9.27, 5.205], [5.001, 10.493, 11.464], [9.541, 9.507, 8.047], [1.532, 0.53, 10.566], [3.066, 2.214, 5.905], [2.081, 5.105, 10.656], [0.346, 6.641, 5.747], [3.112, 10.335, 17.472], [6.696, 10.438, 17.643], [10.458, 3.65, 18.457], [3.211, 0.802, 21.363], [8.349, 9.262, 17.154], [8.461, 9.894, 20.884], [4.956, 2.615, 18.705], [6.709, 7.489, 22.898], [10.01, 5.39, 17.379], [8.455, 1.311, 17.282], [10.195, 6.394, 19.223], [4.943, 7.909, 18.959], [10.21, 6.05, 21.374], [3.207, 4.676, 22.848], [8.464, 3.385, 22.471], [5.107, 6.644, 17.385], [4.962, 8.637, 22.468], [6.711, 6.382, 19.308], [1.462, 7.166, 21.082], [4.959, 1.92, 21.078], [4.961, 7.168, 21.08], [3.208, 9.926, 22.831], [6.674, 1.185, 19.243], [8.534, 2.623, 18.753], [4.973, 9.295, 17.379], [3.134, 8.862, 19.011], [5.089, 4.072, 17.21], [10.225, 8.897, 18.91], [10.209, 7.488, 22.897], [3.211, 6.049, 21.374], [3.254, 6.398, 19.231], [1.467, 2.395, 18.929], [1.704, 6.686, 12.775], [9.995, 10.39, 15.4], [6.71, 6.052, 21.371], [4.9, 0.982, 14.891], [10.214, 2.235, 22.891], [5.053, 1.36, 17.152], [8.461, 8.64, 22.469], [1.413, 1.182, 17.366], [8.466, 4.644, 20.891], [1.465, 1.92, 21.072], [1.456, 9.892, 20.884], [6.722, 8.932, 19.1], [6.713, 9.932, 22.84], [3.609, 5.597, 15.379], [4.966, 9.893, 20.885], [10.215, 4.678, 22.849], [10.225, 10.371, 17.415], [3.211, 2.232, 22.898], [6.75, 3.632, 18.975], [3.326, 0.069, 15.498], [4.956, 4.642, 20.892], [4.96, 3.385, 22.473], [6.584, 10.461, 15.462], [6.711, 4.679, 22.842], [5.071, 4.782, 14.252], [6.752, 5.208, 17.582], [1.453, 7.731, 18.771], [3.285, 1.161, 19.215], [8.459, 7.169, 21.08], [10.213, 0.801, 21.364], [6.711, 2.238, 22.894], [1.461, 8.636, 22.469], [6.711, 0.803, 21.366], [3.213, 7.486, 22.9], [10.21, 9.93, 22.839], [8.462, 1.92, 21.078], [3.01, 3.612, 18.458], [1.461, 9.078, 17.158], [1.463, 3.384, 22.47], [1.461, 4.64, 20.889], [9.943, 5.796, 15.362], [10.159, 1.186, 19.26], [8.75, 2.548, 15.28], [8.367, 6.598, 17.382], [3.463, 5.355, 17.38], [8.424, 4.03, 17.152], [5.98, 7.827, 15.662], [5.001, 2.906, 14.569], [6.789, 5.489, 15.262], [1.471, 6.225, 17.295], [9.37, 3.827, 13.474], [7.919, 7.931, 14.201], [8.319, 9.812, 14.637], [0.297, 1.555, 12.636], [7.998, 8.163, 11.293], [1.61, 6.987, 15.108], [8.444, 7.902, 18.91], [8.544, 5.87, 14.017]]}, "structure_after_r2SCAN": {"cell_angstrom": [10.5, 10.5, 28.0], "elements": "O O Si O O O O O O Si Si O Si Si Si O O O Si O O O Si O O O Si Si O O Si O O O Si O Si O O Si O O O O O Si O Si O Si Si O O Si Si Si O O O O O Si O O O O Si Si O O O O Hf Hf O Hf O O Hf O Hf O O Hf Hf O Hf O Hf O O O O O O Hf O O O O O Hf O Hf O O Hf Hf O O Hf O O O O O O O O O Hf O O O O Hf O O Hf Hf Hf O O Hf O Hf Hf O O O O O Hf O O O Na O Zr O Na O O O O O Zr O Na Na Zr Zr", "tags": "100001000111110101000100000111101001000111011101100111001001000100101010111212121111222121222211111122111121212122212122121122121111222222221122111111111111111111", "positions_angstrom": [[5.451, 4.359, 10.096], [2.27, 1.735, 8.29], [4.449, 5.534, 6.092], [8.019, 7.15, 5.1], [8.524, 3.012, 6.324], [8.056, 4.919, 10.425], [5.318, 6.712, 5.352], [0.569, 9.319, 8.54], [6.514, 10.289, 7.59], [2.808, 0.726, 9.501], [0.524, 7.655, 11.932], [5.536, 8.676, 9.284], [0.124, 3.292, 12.531], [0.417, 0.301, 11.644], [6.81, 8.898, 8.408], [8.096, 0.788, 13.013], [5.598, 1.404, 5.727], [8.318, 8.98, 9.048], [6.651, 0.181, 5.992], [6.735, 7.722, 7.298], [9.37, 0.597, 7.743], [4.966, 0.602, 12.822], [8.494, 4.187, 7.437], [1.124, 5.967, 8.215], [9.398, 8.479, 6.791], [2.342, 7.92, 7.069], [1.857, 1.486, 6.702], [9.001, 3.597, 10.078], [4.199, 0.943, 10.314], [9.593, 7.014, 12.292], [8.047, 0.906, 11.401], [7.057, 4.287, 8.137], [3.898, 5.309, 12.521], [2.818, 5.676, 5.998], [5.484, 4.293, 8.482], [1.53, 4.042, 12.912], [4.62, 2.615, 6.225], [8.17, 0.663, 5.555], [8.886, 5.684, 7.021], [4.747, 7.769, 10.345], [0.614, 9.277, 12.302], [5.988, 6.767, 10.78], [1.88, 10.378, 6.47], [3.391, 7.115, 9.736], [10.341, 3.579, 10.947], [1.876, 6.409, 9.661], [4.791, 5.529, 7.688], [2.334, 5.285, 12.238], [4.533, 8.947, 11.464], [1.972, 9.331, 7.704], [1.638, 6.504, 6.749], [8.07, 2.326, 10.585], [9.441, 0.147, 10.918], [6.528, 5.213, 11.002], [9.27, 1.555, 6.42], [6.573, 7.714, 5.678], [0.842, 7.456, 10.348], [0.367, 1.914, 6.143], [4.869, 4.063, 5.492], [6.7, 0.059, 10.928], [4.868, 2.918, 7.826], [9.285, 6.987, 6.138], [3.149, 9.836, 8.696], [6.658, 5.08, 12.6], [9.59, 3.572, 8.465], [6.321, 9.27, 5.205], [5.081, 10.525, 11.357], [9.541, 9.507, 8.047], [1.614, 0.56, 10.586], [3.066, 2.214, 5.905], [2.05, 5.141, 10.627], [0.346, 6.641, 5.747], [3.133, 10.558, 17.242], [6.722, 10.668, 17.394], [10.511, 3.884, 18.18], [3.252, 1.074, 21.084], [8.37, 9.475, 16.843], [8.502, 10.165, 20.606], [4.995, 2.871, 18.427], [6.751, 7.76, 22.619], [10.064, 5.616, 17.125], [8.494, 1.516, 17.018], [10.232, 6.641, 18.957], [4.988, 8.155, 18.7], [10.252, 6.321, 21.096], [3.248, 4.947, 22.569], [8.505, 3.656, 22.192], [5.144, 6.895, 17.127], [5.003, 8.908, 22.19], [6.759, 6.644, 19.032], [1.503, 7.437, 20.803], [5.001, 2.192, 20.799], [5.002, 7.439, 20.801], [3.25, 10.198, 22.552], [6.713, 1.448, 18.966], [8.566, 2.857, 18.47], [4.991, 9.538, 17.148], [3.163, 9.104, 18.78], [5.116, 4.322, 16.918], [10.25, 9.142, 18.638], [10.25, 7.759, 22.618], [3.252, 6.32, 21.096], [3.298, 6.648, 18.966], [1.508, 2.634, 18.66], [1.684, 6.768, 12.706], [10.082, 10.533, 15.161], [6.751, 6.324, 21.093], [4.903, 1.175, 14.704], [10.256, 2.507, 22.612], [5.089, 1.598, 16.892], [8.502, 8.911, 22.19], [1.452, 1.411, 17.1], [8.507, 4.916, 20.613], [1.506, 2.191, 20.794], [1.498, 10.163, 20.605], [6.772, 9.185, 18.836], [6.754, 10.203, 22.562], [3.637, 5.916, 15.15], [5.007, 10.164, 20.606], [10.257, 4.949, 22.57], [10.286, 10.606, 17.157], [3.252, 2.504, 22.619], [6.784, 3.884, 18.69], [3.342, 0.225, 15.267], [4.998, 4.913, 20.613], [5.001, 3.656, 22.194], [6.582, 10.646, 15.248], [6.752, 4.95, 22.564], [5.09, 4.961, 14.121], [6.793, 5.459, 17.303], [1.485, 7.968, 18.527], [3.324, 1.419, 18.945], [8.501, 7.44, 20.801], [10.254, 1.072, 21.086], [6.752, 2.51, 22.615], [1.502, 8.907, 22.19], [6.752, 1.074, 21.087], [3.254, 7.757, 22.622], [10.251, 10.201, 22.561], [8.503, 2.191, 20.799], [3.044, 3.854, 18.179], [1.507, 9.289, 16.907], [1.505, 3.656, 22.192], [1.502, 4.912, 20.61], [10.024, 6.047, 15.129], [10.2, 1.442, 18.985], [8.651, 2.632, 15.023], [8.425, 6.823, 17.117], [3.489, 5.611, 17.134], [8.471, 4.254, 16.879], [5.736, 8.079, 15.275], [4.928, 3.09, 14.353], [6.81, 5.692, 15.089], [1.509, 6.469, 17.056], [9.415, 3.943, 13.385], [7.89, 8.066, 13.966], [8.349, 9.89, 14.574], [0.349, 1.636, 12.607], [7.913, 8.295, 11.368], [1.666, 7.423, 14.959], [8.478, 8.124, 18.64], [8.569, 6.002, 13.863]]}, "run_times": ["melt and quench of 2 cells with the learned potential PET-MAD, 64 runs (162 atoms): 2,088 to 6,656 s each on 4 vCPUs (AMD EPYC, Intel Xeon).", "r²SCAN relaxation, 127 runs (162 atoms): 109 to 982 s each on 16 vCPUs (AMD EPYC, Intel Xeon).", "HSE06 single point, 4 runs (162 atoms): 477 to 1,001 s each on 16 vCPUs (AMD EPYC, Intel Xeon)."]}